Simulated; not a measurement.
{"formula": "ThTl4Po4", "space_group": "C2/m", "property": "orbital make-up of the electronic states", "method": {"name": "r²SCAN+rVV10, with Löwdin's projections of the states", "program": "our DFT code", "known_error": "In our tests on 61 crystals, our DFT code and VASP agreed within 0.05 eV on a centre and 1 point on a share nine times in ten, but another choice of orbitals often changes a share by 10 to 60% of itself, and typically moves a centre by 0.1 eV, or by 0.3 for an early metal's d and 0.7 for a metal's p."}, "notes": ["Our DFT code projects the states on free atoms' orbitals, made orthogonal by Löwdin's method, and our own script averages over energy, so counts and shares are approximate.", "A shell's centre is the mean energy of the middle 80% of its filled states, over all its element's atoms, and its marks are the means around their 10% and 90% points. Its count includes its share of the bonds, so a formally empty shell has one too.", "Energies are from the valence-band top, and states are counted down to −12 eV, or −17 for Th 6d, Tl 6s, Tl 6p and Po 6p. A shell may have gaps between its marks, so its centre is a mean and needn't be a level. Weight in a distant band can pull a mark far out, and the centre too.", "The shares of the highest filled and the lowest empty state are means over any states that are degenerate with them. Those within 0.3 eV can differ, since a flatter band nearby can outweigh that state.", "In reality the 5f states of Th are much changed by spin–orbit coupling and by correlation, which are left out, so their figures are only a rough guide.", "The rest of the states lies in shells that aren't named, such as most elements' outer s, or in no orbital, as between the atoms. Most metals' empty p shells aren't projected on, so their neighbours' counts and shares take in part of that weight.", "The d shell of Th is wide enough to take in part of the neighbours' states, so its weight in the filled states can be too high.", "The f shell of Th is empty in the free atom, so its count is mixed in from other states, and its weight in the filled states depends much on the projection.", "r²SCAN puts the empty f levels of Th too low, so their share of the lowest empty states can be too high.", "The remaining notes are on the crystal's structure and ground state.", "Nearly all the compounds of Po from which the hull is built are copies of like elements' compounds, so a missing competing phase is likelier than usual.", "The ground state's two gaps alone don't show whether spin–orbit coupling has inverted the bands.", "Without spin–orbit coupling, the gap in r²SCAN+rVV10 of a compound of Pb, Bi or Po can be far wider than the real one, as it is in PbTe and Bi₂Te₃.", "With spin–orbit coupling a gap in r²SCAN+rVV10 is usually too narrow, unless the bands are inverted, so it needn't be nearer the real one than the gap without."], "caution": "The crystal's structure or ground state is in some doubt; see the notes after the results.", "values": {"filled_shells": {"Th 6d": {"electrons_per_atom": 2.3, "centre_eV": -2.31, "lower_mark_eV": -9.1, "upper_mark_eV": -1.0}, "Th 5f": {"electrons_per_atom": 0.6, "centre_eV": -0.91, "lower_mark_eV": -2.1, "upper_mark_eV": -0.4}, "Tl 6s": {"electrons_per_atom": 1.8, "centre_eV": -5.18, "lower_mark_eV": -6.5, "upper_mark_eV": -1.3}, "Tl 6p": {"electrons_per_atom": 1.2, "centre_eV": -3.04, "lower_mark_eV": -11.1, "upper_mark_eV": -0.9}, "Po 6p": {"electrons_per_atom": 4.3, "centre_eV": -1.73, "lower_mark_eV": -4.2, "upper_mark_eV": -0.6}}, "shares_within_0.3_eV_of_the_valence_band_top_percent": {"Po 6p": 65, "Tl 6s": 16, "Tl 6p": 8, "Th 5f": 7, "Th 6d": 3, "the rest": 2}, "shares_within_0.3_eV_of_the_conduction_band_bottom_percent": {"Tl 6p": 63, "Th 6d": 11, "Po 6p": 8, "Th 5f": 4, "Tl 6s": 4, "the rest": 9}, "shares_of_the_highest_filled_state_percent": {"Po 6p": 70, "Tl 6s": 16, "Th 5f": 7, "Tl 6p": 5, "Th 6d": 1, "the rest": 1}, "shares_of_the_lowest_empty_state_percent": {"Tl 6p": 69, "Po 6p": 8, "Th 6d": 6, "Tl 6s": 4, "Th 5f": 2, "the rest": 12}}, "structure": {"cell": {"a": 14.996, "b": 4.718, "c": 11.019, "beta": 118.77}, "sites": [["Th", "2a", 0, 0, 0], ["Tl", "4i", 0.1885, 0, 0.745], ["Tl", "4i", 0.429, 0, 0.5959], ["Po", "4i", 0.1759, 0, 0.3138], ["Po", "4i", 0.3824, 0, 0.0678]], "relaxed_in": "r²SCAN+rVV10", "starting_structure": "a guess, made by putting other elements into another crystal's structure, with its cell estimated from like compounds, by learned potentials and a fit to DFT's volumes"}, "ground_state": {"method": "r²SCAN+rVV10", "program": "our DFT code", "energy_above_hull_meV_per_atom": 16, "magnetic_order": "none"}, "notes_on_the_results": {"notes": ["These states are calculated without spin–orbit coupling, which would split Po 6p, Th 5f, Th 6d and Tl 6p, and could mix or swap the make-up of the band edges.", "The remaining notes are on the crystal's structure and ground state.", "The crystal's strongest bonds, judged by their lengths, formed layers before its relaxation, and now form a three-dimensional network."]}, "run_times": {"this_property": ["Our DFT code, r²SCAN+rVV10 single point with density of states (9 atoms, 6×6×6 k-mesh, 13×13×13 k-mesh for the density of states): 3.3 min on 16 vCPUs (Intel Xeon)."]}}